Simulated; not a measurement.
{"formula": "SrGa2Te4", "space_group": "I422", "property": "electric field gradients and quadrupole couplings", "method": {"name": "r²SCAN+rVV10", "program": "dft", "known_error": "In our tests on 74 crystals, 83 quadrupole couplings of various elements lay typically 10% from the measured ones, and within 25% four times in five, though small ones can be far off."}, "notes": ["The gradients are for atoms at rest. Vzz is the tensor's principal value of largest size. A coupling is the size of eQVzz/h, for the isotope's tabulated quadrupole moment Q (Stone, IAEA, INDC(NDS)-0833, 2021).", "Spin–orbit coupling is left out, which can move the gradients at and beside Te. In our tests it moved some heavy elements' by next to nothing, and Bi's in Bi₂Se₃ by over half.", "The remaining notes are on the crystal's structure and ground state.", "Without spin–orbit coupling, a narrow gap in r²SCAN+rVV10 of a compound of Sb, Te, Hg or Tl can be too wide as well as too narrow.", "With spin–orbit coupling a gap in r²SCAN+rVV10 is usually too narrow, so it needn't be nearer the real one than the gap without."], "caution": "The crystal's structure or ground state is in some doubt; see the notes after the results.", "structure": {"cell": {"a": 8.256, "c": 6.685}, "sites": [["Sr", "2a", 0, 0, 0], ["Ga", "4c", 0, 0.5, 0], ["Te", "8j", 0.1747, 0.6747, 0.25]], "relaxed_in": "r²SCAN+rVV10", "starting_structure": "a calculated one from the Materials Project"}, "values": {"sites": {"Sr": {"Vzz_1e21_V_per_m2": 1.24, "asymmetry": 0.0, "isotope": "87Sr", "quadrupole_coupling_size_MHz": 9.11, "highest_NQR_line_MHz": 1.52}, "Ga": {"Vzz_1e21_V_per_m2": 0.95, "asymmetry": 0.14, "Vzz_axis": "at right angles to c", "isotope": "69Ga", "quadrupole_coupling_size_MHz": 3.92, "highest_NQR_line_MHz": 1.97}, "Te": {"Vzz_1e21_V_per_m2": -35.8, "asymmetry": 0.36}}}, "ground_state": {"method": "r²SCAN+rVV10", "program": "dft", "energy_above_hull_meV_per_atom": 11, "magnetic_order": "none"}, "notes_on_the_results": {"notes": ["Among the atoms of Ga, Vzz lies along 2 different directions.", "By Löwdin's projections, Ga's p orbital along the axis of Vzz holds 0.63 electrons, and the two across it 0.62 each on average. These counts move charge from anions to cations, so they compare only between sites with like neighbours, and to about 0.03 electron. In our tests an imbalance of under 0.2 electron followed the gradient poorly.", "The remaining notes are on the crystal's structure and ground state.", "The crystal lies 11 meV per atom above another structure of this formula, a measured one (COD 1536651) in space group Cccm."]}, "run_times": {"this_property": ["r²SCAN+rVV10 single point with electric field gradients (7 atoms, 192 k-points): 14 s on 4 vCPUs (AMD EPYC).", "r²SCAN+rVV10 single point (7 atoms, 192 k-points): 20 s on 4 vCPUs (AMD EPYC).", "Together these used 2.3 vCPU-minutes."]}}